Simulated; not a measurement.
{"film": "fluorosilicate glass (SiOF) with 7% F", "gas": "H₂S", "bond": "Si–F", "reaction": "Si–F + H₂S → Si–SH + HF", "method": "Plane-wave PAW DFT in VASP 6.6.1, at Γ, in fixed periodic cells with one molecule and no spin. The learned potential PET-MAD, with D3(BJ), proposed paths from each bond's roomiest sides, chose the bonds that DFT repeats, and chose the optimiser's steps. r²SCAN+rVV10 converged every minimum and saddle on its own forces at 400 eV, and relaxed down both sides of each saddle. Vibrations, and the energies that an outcome or a doubt quotes, are also at those settings. The other energies are single points at those structures, at 600 eV and with harder PAW datasets for most non-metals, in r²SCAN+rVV10, r²SCAN, rev-vdW-DF2 and PBE0-D3(BJ), of which the last three may prefer other structures. The top and the products were also tried as a triplet and with opposed spins, in r²SCAN+rVV10.", "cells": "The film is modelled by 5 periodic cells, with no surface, which were chosen from 12 for a low energy and a wide gap. Each was built from chosen groups, with no dangling bond, by Wooten, Winer and Weaire's bond switching on our own rough springs, at a chosen 2.1 g/cm³, so its chemistry is assumed, and a deposited film has more defects. The learned potential PET-MAD-S 1.6 then relaxed each, with or without a brief anneal, and kept whichever of 50 or more local disturbances lowered it, and r²SCAN+rVV10 relaxed it to zero stress. This record uses 5 of them, with their atoms relaxed again in VASP.", "atoms_in_a_cell": {"Si": 36, "F": 8, "O": 68}, "check_against_measurements": "These reactions missed our check against the literature, which is thin, and covers only H₂O and H₂ at Si–O, Ge–O, Si–Si and Si–N. With zero-point energies, r²SCAN+rVV10's lowest energies of reaction were 0.5 to 1.6 eV under four measured enthalpies, in silica, a sodium silicate and amorphous silicon, with one sign right. That mean error of 1.1 eV, or 530% of their size, misses both our first mark of 35% and the looser 0.3 eV that replaced it. Looking afterwards, we found each measured value between our lowest and typical ones, so these quickly made cells' most strained bonds are probably weaker than those that such measurements see. Only two of three measured orders were right, as H₂ came out harder to free from silicon than from its nitride. Two barriers met their mark of 25% on average, which says little: H₂'s release from silicon was 36% too high, and SiO₂'s typical barrier for H₂O matched a value that a model only extrapolates from the growth of cracks.", "known_errors": "In 14 such reactions of small molecules, all four functionals put the top too low against CCSD(T), by 0.16 to 0.23 eV on average (12 to 18%). So their agreement doesn't bound the error, and a rate may be 10³ to 10⁴ times too high at 25 °C, though tunnelling would raise the true one. Their energies of reaction were 0.03 to 0.05 eV off (4 to 8%). At 26 bonds in films, none of them a sulphide or selenide, our second DFT code agreed in r²SCAN+rVV10 to about 0.01 eV (1 to 2%). So did a 2×2×2 mesh, but for In₂O₃ and silicon's Si–Si, where it was 0.05 to 0.08 eV higher (3 to 13%). The search can miss the molecule's lowest pose near a bond, which leaves a barrier too low. The rest is by the learned potential. In a cell twice as wide, tops moved by 0.05 eV on average (3%) and products by 0.08 eV (13%), mostly down. The choice of random bonds leaves a typical value unsure by about 0.2 eV (11% of a top, and 27% of an energy of reaction), and a lowest value depends on these cells' few most strained bonds. In eight cases of silicon's compounds with no metal, a search with twice the effort moved no lowest or median top or energy of reaction by over 0.07 eV (7% of their mean size).", "definitions": "The molecule H–Y splits across one of the film's bonds M–X, to give M–Y and X–H. Here M is Si, X is F, and Y is the molecule's S. Energies over the free gas include the strain of making room in a cell of fixed volume, which a surface would spare, and which can outweigh the bonds' own energies in a dense film or for a large molecule. The molecule reacts alone, inside the film. A second molecule, a surface, a charge or a radical can lower the barrier greatly. Other reactions, as where H goes to an atom that isn't bonded to M, weren't searched, and may be easier or end lower. These products too may lie lower once they have moved further apart. The top is the path's highest saddle, and the barrier counts from the lowest minimum found before it, which is usually the intact molecule near the bond or bound to M. Its way through the film to that minimum isn't included, and may be the slower step. The potential also proposed other forms of the molecule and of the products near the path's two ends, and the ways between those and the path weren't followed. The energy of reaction is that of the products' lowest form found, with the molecule that leaves taken to the gas. Where the film relaxed lower once the gas was taken away, energies count from that. Rates are for one bond, by harmonic transition-state theory, with no tunnelling or back reaction. Only the molecule, M, X and X's own H vibrate, none more softly than 60 cm⁻¹. A prefactor goes with the barrier as given, and so holds the zero-point term. The rate at 1 bar is the rate once there times the chance that a molecule is there, in equilibrium with an ideal gas, and free energies have each gas at 1 bar. The film needn't last at these temperatures.", "search": "The cells have 40 such bonds. The potential searched 40 at random. At the random ones it found a saddle at 40. Those counts aren't DFT's.", "summary_eV": {"the lowest top over the free gas": {"r²SCAN+rVV10": 1.46, "r²SCAN": 1.75, "rev-vdW-DF2": 1.29, "PBE0-D3(BJ)": 1.52}, "the barrier at the bond with the lowest top": {"r²SCAN+rVV10": 1.86, "r²SCAN": 1.9, "rev-vdW-DF2": 1.67, "PBE0-D3(BJ)": 1.94}, "the lowest energy of reaction": {"r²SCAN+rVV10": 0.79, "r²SCAN": 0.94, "rev-vdW-DF2": 0.66, "PBE0-D3(BJ)": 0.63}, "a typical top over the free gas": {"r²SCAN+rVV10": 1.74, "r²SCAN": 2.08, "rev-vdW-DF2": 1.64, "PBE0-D3(BJ)": 1.8, "note": "It's over 3 bonds."}, "a typical barrier": {"r²SCAN+rVV10": 1.81, "r²SCAN": 1.85, "rev-vdW-DF2": 1.65, "PBE0-D3(BJ)": 1.86, "note": "It's over 3 bonds."}, "a typical energy of reaction": {"r²SCAN+rVV10": 1.03, "r²SCAN": 1.21, "rev-vdW-DF2": 0.92, "PBE0-D3(BJ)": 0.85, "note": "It's over 3 bonds."}}, "methods_agree_on": {"the sign of the lowest energy of reaction": true, "the sign of a typical energy of reaction": true, "the order of the bonds' tops": true, "the order of their energies of reaction": true}, "bonds": [{"cell": 3, "atoms_M_and_X": [18, 44], "chosen_for": "being typical", "outcome": "The path has one saddle.", "over_the_free_gas_and_the_bare_film_eV": {"before the top": {"r²SCAN+rVV10": -0.45, "r²SCAN": -0.16, "rev-vdW-DF2": -0.41, "PBE0-D3(BJ)": -0.45}, "top": {"r²SCAN+rVV10": 1.77, "r²SCAN": 2.09, "rev-vdW-DF2": 1.66, "PBE0-D3(BJ)": 1.83}, "products": {"r²SCAN+rVV10": 1.07, "r²SCAN": 1.25, "rev-vdW-DF2": 0.94, "PBE0-D3(BJ)": 0.92}}, "barrier_eV": {"r²SCAN+rVV10": 2.22, "r²SCAN": 2.25, "rev-vdW-DF2": 2.07, "PBE0-D3(BJ)": 2.28}, "r²SCAN+rVV10": {"zero-point_energies_to_add_eV": {"before the top": 0.05, "top": 0.0, "products": 0.04}, "top's_imaginary_wavenumber_with_the_rest_of_the_film_held_per_cm": 694, "bare_film": {"M's_neighbours_Å": "F 1.58, O 1.60, O 1.62, O 1.62", "X's_neighbours_Å": "Si 1.58", "distances_Å": {"M–X": 1.58}, "Bader_charges": {"M": 3.28, "X": -0.84}, "gap_at_Γ_eV": {"r²SCAN+rVV10": 6.39, "PBE0-D3(BJ)": 8.41}}, "before the top": {"distances_Å": {"M–X": 1.58, "M–Y": 4.3, "Y–H": 1.34, "X–H": 2.69}, "Bader_charges": {"M": 3.28, "X": -0.85, "Y": 0.1, "H": -0.03}, "Y's_neighbours_Å": "H 1.34, H 1.34", "gap_at_Γ_eV": {"r²SCAN+rVV10": 4.45, "PBE0-D3(BJ)": 6.13}}, "top": {"distances_Å": {"M–X": 1.93, "M–Y": 2.26, "Y–H": 1.53, "X–H": 1.28}, "Bader_charges": {"M": 3.17, "X": -0.78, "Y": -0.41, "H": 0.44}, "gap_at_Γ_eV": {"r²SCAN+rVV10": 5.9, "PBE0-D3(BJ)": 7.78}}, "products": {"distances_Å": {"M–Y": 2.09}, "Bader_charges": {"M": 3.14, "Y": -0.64}, "Y's_neighbours_Å": "H 1.34, Si 2.09", "gap_at_Γ_eV": {"r²SCAN+rVV10": 4.97, "PBE0-D3(BJ)": 6.67}}, "atoms_about_M_at_the_top_Å": "Si(M) 0.00 0.00 0.00; O 0.20 0.18 1.59; O -1.03 -1.12 -0.61; O -0.84 1.40 -0.32; F(X) 1.30 -1.42 0.12; H(H) 1.98 -0.69 -0.69; S(Y) 1.64 0.59 -1.44; H 2.22 1.42 -0.55; Si -0.86 -2.45 -1.52; O 0.46 -2.30 -2.43; O 4.08 -0.84 0.80; O 4.59 0.07 -1.68", "rates": {"25 °C": {"log10_prefactor_per_s": 12.2, "log10_rate_once_there_per_s": -25.2, "log10_rate_at_1_bar_per_s": -25.4, "its_range_over_the_methods": [-30.5, -23.4], "free_energy_of_reaction_eV": 1.17}, "400 °C": {"log10_prefactor_per_s": 11.6, "log10_rate_once_there_per_s": -5.0, "log10_rate_at_1_bar_per_s": -8.3, "its_range_over_the_methods": [-10.8, -7.6], "free_energy_of_reaction_eV": 1.21}, "900 °C": {"log10_prefactor_per_s": 11.4, "log10_rate_once_there_per_s": 1.9, "log10_rate_at_1_bar_per_s": -2.4, "its_range_over_the_methods": [-3.8, -2.0], "free_energy_of_reaction_eV": 1.25}}}}, {"cell": 3, "atoms_M_and_X": [24, 38], "chosen_for": "being typical", "outcome": "The path has one saddle.", "over_the_free_gas_and_the_bare_film_eV": {"before the top": {"r²SCAN+rVV10": 0.73, "r²SCAN": 1.07, "rev-vdW-DF2": 0.84, "PBE0-D3(BJ)": 0.77}, "top": {"r²SCAN+rVV10": 1.76, "r²SCAN": 2.11, "rev-vdW-DF2": 1.64, "PBE0-D3(BJ)": 1.81}, "products": {"r²SCAN+rVV10": 1.0, "r²SCAN": 1.19, "rev-vdW-DF2": 0.9, "PBE0-D3(BJ)": 0.8}}, "barrier_eV": {"r²SCAN+rVV10": 1.02, "r²SCAN": 1.04, "rev-vdW-DF2": 0.81, "PBE0-D3(BJ)": 1.04}, "r²SCAN+rVV10": {"zero-point_energies_to_add_eV": {"before the top": 0.11, "top": 0.01, "products": 0.03}, "top's_imaginary_wavenumber_with_the_rest_of_the_film_held_per_cm": 660, "bare_film": {"M's_neighbours_Å": "F 1.58, O 1.61, O 1.61, O 1.61", "X's_neighbours_Å": "Si 1.58", "distances_Å": {"M–X": 1.58}, "Bader_charges": {"M": 3.28, "X": -0.84}, "gap_at_Γ_eV": {"r²SCAN+rVV10": 6.39, "PBE0-D3(BJ)": 8.41}}, "before the top": {"distances_Å": {"M–X": 1.59, "M–Y": 3.18, "Y–H": 1.34, "X–H": 2.82}, "Bader_charges": {"M": 3.26, "X": -0.86, "Y": 0.09, "H": -0.02}, "Y's_neighbours_Å": "H 1.33, H 1.34", "gap_at_Γ_eV": {"r²SCAN+rVV10": 4.52, "PBE0-D3(BJ)": 6.23}}, "top": {"distances_Å": {"M–X": 1.99, "M–Y": 2.23, "Y–H": 1.5, "X–H": 1.31}, "Bader_charges": {"M": 3.16, "X": -0.78, "Y": -0.39, "H": 0.42}, "gap_at_Γ_eV": {"r²SCAN+rVV10": 6.21, "PBE0-D3(BJ)": 8.07}}, "products": {"distances_Å": {"M–Y": 2.09}, "Bader_charges": {"M": 3.14, "Y": -0.66}, "Y's_neighbours_Å": "H 1.34, Si 2.09", "gap_at_Γ_eV": {"r²SCAN+rVV10": 4.94, "PBE0-D3(BJ)": 6.62}}, "atoms_about_M_at_the_top_Å": "Si(M) 0.00 0.00 0.00; O 0.10 1.63 0.02; O -1.29 -0.71 0.71; O -0.43 -0.31 -1.56; F(X) 0.77 0.05 1.84; H(H) 1.86 -0.27 1.18; S(Y) 2.05 -0.84 -0.20; H 1.64 -1.99 0.38; Si -1.89 -0.04 -2.21; Si -0.65 2.71 0.98; Si -1.76 -1.35 2.10; O 0.05 2.76 2.43; O -1.65 -0.32 3.31; O 2.63 1.90 2.79; F 1.75 -1.96 3.39; O 4.25 -0.13 2.38", "rates": {"25 °C": {"log10_prefactor_per_s": 14.2, "log10_rate_once_there_per_s": -3.1, "log10_rate_at_1_bar_per_s": -25.2, "its_range_over_the_methods": [-31.2, -23.3], "free_energy_of_reaction_eV": 1.08}, "400 °C": {"log10_prefactor_per_s": 13.4, "log10_rate_once_there_per_s": 5.7, "log10_rate_at_1_bar_per_s": -8.6, "its_range_over_the_methods": [-11.2, -7.7], "free_energy_of_reaction_eV": 1.12}, "900 °C": {"log10_prefactor_per_s": 13.1, "log10_rate_once_there_per_s": 8.7, "log10_rate_at_1_bar_per_s": -2.7, "its_range_over_the_methods": [-4.2, -2.2], "free_energy_of_reaction_eV": 1.13}}}}, {"cell": 4, "atoms_M_and_X": [3, 38], "chosen_for": "being typical", "outcome": "The path has one saddle. The barrier counts from another minimum of the molecule's, which lies 0.44 eV under the path's start.", "over_the_free_gas_and_the_bare_film_eV": {"before the top": {"r²SCAN+rVV10": -0.49, "r²SCAN": -0.22, "rev-vdW-DF2": -0.45, "PBE0-D3(BJ)": -0.5}, "top": {"r²SCAN+rVV10": 1.71, "r²SCAN": 2.03, "rev-vdW-DF2": 1.61, "PBE0-D3(BJ)": 1.77}, "products": {"r²SCAN+rVV10": 1.02, "r²SCAN": 1.19, "rev-vdW-DF2": 0.91, "PBE0-D3(BJ)": 0.82}}, "barrier_eV": {"r²SCAN+rVV10": 2.2, "r²SCAN": 2.25, "rev-vdW-DF2": 2.06, "PBE0-D3(BJ)": 2.27}, "r²SCAN+rVV10": {"zero-point_energies_to_add_eV": {"before the top": 0.05, "top": -0.01, "products": 0.03}, "top's_imaginary_wavenumber_with_the_rest_of_the_film_held_per_cm": 555, "bare_film": {"M's_neighbours_Å": "F 1.58, O 1.60, O 1.60, O 1.62", "X's_neighbours_Å": "Si 1.58", "distances_Å": {"M–X": 1.58}, "Bader_charges": {"M": 3.28, "X": -0.84}, "gap_at_Γ_eV": {"r²SCAN+rVV10": 6.45, "PBE0-D3(BJ)": 8.46}}, "before the top": {"distances_Å": {"M–X": 1.58, "M–Y": 5.29, "Y–H": 1.34, "X–H": 5.3}, "Bader_charges": {"M": 3.28, "X": -0.84, "Y": 0.06, "H": -0.02}, "Y's_neighbours_Å": "H 1.34, H 1.34", "gap_at_Γ_eV": {"r²SCAN+rVV10": 4.36, "PBE0-D3(BJ)": 6.04}}, "top": {"distances_Å": {"M–X": 1.99, "M–Y": 2.32, "Y–H": 1.58, "X–H": 1.19}, "Bader_charges": {"M": 3.15, "X": -0.78, "Y": -0.44, "H": 0.5}, "gap_at_Γ_eV": {"r²SCAN+rVV10": 5.86, "PBE0-D3(BJ)": 7.66}}, "products": {"distances_Å": {"M–Y": 2.1}, "Bader_charges": {"M": 3.13, "Y": -0.65}, "Y's_neighbours_Å": "H 1.34, Si 2.10", "gap_at_Γ_eV": {"r²SCAN+rVV10": 5.02, "PBE0-D3(BJ)": 6.72}}, "atoms_about_M_at_the_top_Å": "Si(M) 0.00 0.00 0.00; O -0.09 1.42 -0.78; O 0.26 0.29 1.59; O 1.43 -0.72 -0.39; F(X) -1.91 0.17 0.50; H(H) -2.11 -0.67 -0.33; S(Y) -1.19 -1.47 -1.34; H -1.01 -2.53 -0.52; Si -0.78 2.84 -0.42; O -2.39 2.82 -0.55; O -2.79 -0.02 3.01; O -3.34 -2.05 1.35", "rates": {"25 °C": {"log10_prefactor_per_s": 12.4, "log10_rate_once_there_per_s": -24.7, "log10_rate_at_1_bar_per_s": -24.8, "its_range_over_the_methods": [-29.4, -22.7], "free_energy_of_reaction_eV": 1.11}, "400 °C": {"log10_prefactor_per_s": 11.7, "log10_rate_once_there_per_s": -4.7, "log10_rate_at_1_bar_per_s": -7.8, "its_range_over_the_methods": [-10.2, -7.1], "free_energy_of_reaction_eV": 1.14}, "900 °C": {"log10_prefactor_per_s": 11.5, "log10_rate_once_there_per_s": 2.0, "log10_rate_at_1_bar_per_s": -2.1, "its_range_over_the_methods": [-3.5, -1.7], "free_energy_of_reaction_eV": 1.16}}}}, {"cell": 4, "atoms_M_and_X": [21, 40], "chosen_for": "a low top", "outcome": "The path has one saddle.", "over_the_free_gas_and_the_bare_film_eV": {"before the top": {"r²SCAN+rVV10": -0.49, "r²SCAN": -0.23, "rev-vdW-DF2": -0.46, "PBE0-D3(BJ)": -0.51}, "top": {"r²SCAN+rVV10": 1.52, "r²SCAN": 1.81, "rev-vdW-DF2": 1.35, "PBE0-D3(BJ)": 1.56}, "products": {"r²SCAN+rVV10": 0.84, "r²SCAN": 0.99, "rev-vdW-DF2": 0.7, "PBE0-D3(BJ)": 0.67}}, "barrier_eV": {"r²SCAN+rVV10": 2.01, "r²SCAN": 2.03, "rev-vdW-DF2": 1.81, "PBE0-D3(BJ)": 2.07}, "r²SCAN+rVV10": {"zero-point_energies_to_add_eV": {"before the top": 0.04, "top": -0.01, "products": 0.03}, "top's_imaginary_wavenumber_with_the_rest_of_the_film_held_per_cm": 635, "bare_film": {"M's_neighbours_Å": "F 1.58, O 1.61, O 1.61, O 1.61", "X's_neighbours_Å": "Si 1.58", "distances_Å": {"M–X": 1.58}, "Bader_charges": {"M": 3.28, "X": -0.84}, "gap_at_Γ_eV": {"r²SCAN+rVV10": 6.45, "PBE0-D3(BJ)": 8.46}}, "before the top": {"distances_Å": {"M–X": 1.59, "M–Y": 5.0, "Y–H": 1.34, "X–H": 2.46}, "Bader_charges": {"M": 3.28, "X": -0.85, "Y": 0.07, "H": 0.0}, "Y's_neighbours_Å": "H 1.34, H 1.34", "gap_at_Γ_eV": {"r²SCAN+rVV10": 4.4, "PBE0-D3(BJ)": 6.09}}, "top": {"distances_Å": {"M–X": 1.95, "M–Y": 2.31, "Y–H": 1.52, "X–H": 1.28}, "Bader_charges": {"M": 3.16, "X": -0.78, "Y": -0.42, "H": 0.44}, "gap_at_Γ_eV": {"r²SCAN+rVV10": 6.06, "PBE0-D3(BJ)": 7.92}}, "products": {"distances_Å": {"M–Y": 2.11}, "Bader_charges": {"M": 3.14, "Y": -0.66}, "Y's_neighbours_Å": "H 1.35, Si 2.11", "gap_at_Γ_eV": {"r²SCAN+rVV10": 4.89, "PBE0-D3(BJ)": 6.59}}, "atoms_about_M_at_the_top_Å": "Si(M) 0.00 0.00 0.00; O 0.53 -0.12 -1.53; O 0.96 0.70 1.12; O -1.15 1.19 -0.13; F(X) 0.98 -1.64 0.40; H(H) -0.17 -2.18 0.52; S(Y) -1.59 -1.64 0.39; H -1.68 -1.36 1.71", "rates": {"25 °C": {"log10_prefactor_per_s": 12.1, "log10_rate_once_there_per_s": -21.9, "log10_rate_at_1_bar_per_s": -21.9, "its_range_over_the_methods": [-25.5, -18.6], "free_energy_of_reaction_eV": 0.92}, "400 °C": {"log10_prefactor_per_s": 11.4, "log10_rate_once_there_per_s": -3.6, "log10_rate_at_1_bar_per_s": -6.3, "its_range_over_the_methods": [-8.5, -5.0], "free_energy_of_reaction_eV": 0.94}, "900 °C": {"log10_prefactor_per_s": 11.2, "log10_rate_once_there_per_s": 2.6, "log10_rate_at_1_bar_per_s": -1.2, "its_range_over_the_methods": [-2.4, -0.4], "free_energy_of_reaction_eV": 0.95}}}}, {"cell": 5, "atoms_M_and_X": [26, 43], "chosen_for": "a low top and low products", "outcome": "The path has one saddle.", "over_the_free_gas_and_the_bare_film_eV": {"before the top": {"r²SCAN+rVV10": -0.39, "r²SCAN": -0.16, "rev-vdW-DF2": -0.38, "PBE0-D3(BJ)": -0.42}, "top": {"r²SCAN+rVV10": 1.46, "r²SCAN": 1.75, "rev-vdW-DF2": 1.29, "PBE0-D3(BJ)": 1.52}, "products": {"r²SCAN+rVV10": 0.79, "r²SCAN": 0.94, "rev-vdW-DF2": 0.66, "PBE0-D3(BJ)": 0.63}}, "barrier_eV": {"r²SCAN+rVV10": 1.86, "r²SCAN": 1.9, "rev-vdW-DF2": 1.67, "PBE0-D3(BJ)": 1.94}, "r²SCAN+rVV10": {"zero-point_energies_to_add_eV": {"before the top": 0.04, "top": -0.01, "products": 0.02}, "top's_imaginary_wavenumber_with_the_rest_of_the_film_held_per_cm": 671, "bare_film": {"M's_neighbours_Å": "F 1.58, O 1.60, O 1.61, O 1.61", "X's_neighbours_Å": "Si 1.58", "distances_Å": {"M–X": 1.58}, "Bader_charges": {"M": 3.28, "X": -0.84}, "gap_at_Γ_eV": {"r²SCAN+rVV10": 6.46, "PBE0-D3(BJ)": 8.45}}, "before the top": {"distances_Å": {"M–X": 1.58, "M–Y": 6.18, "Y–H": 1.34, "X–H": 4.21}, "Bader_charges": {"M": 3.28, "X": -0.84, "Y": 0.12, "H": -0.04}, "Y's_neighbours_Å": "H 1.34, H 1.34", "gap_at_Γ_eV": {"r²SCAN+rVV10": 4.36, "PBE0-D3(BJ)": 6.02}}, "top": {"distances_Å": {"M–X": 1.95, "M–Y": 2.29, "Y–H": 1.52, "X–H": 1.29}, "Bader_charges": {"M": 3.17, "X": -0.79, "Y": -0.41, "H": 0.43}, "gap_at_Γ_eV": {"r²SCAN+rVV10": 6.28, "PBE0-D3(BJ)": 8.14}}, "products": {"distances_Å": {"M–Y": 2.1}, "Bader_charges": {"M": 3.14, "Y": -0.66}, "Y's_neighbours_Å": "H 1.35, Si 2.10", "gap_at_Γ_eV": {"r²SCAN+rVV10": 5.08, "PBE0-D3(BJ)": 6.75}}, "atoms_about_M_at_the_top_Å": "Si(M) 0.00 0.00 0.00; O -1.41 0.78 -0.16; O 1.01 -0.10 -1.27; O -0.57 -1.56 0.05; F(X) 0.77 1.75 0.35; H(H) 1.05 1.26 1.51; S(Y) 0.94 -0.14 2.09; H -0.26 0.03 2.68; Si 2.29 0.63 -1.92; F 3.26 1.14 -0.78", "rates": {"25 °C": {"log10_prefactor_per_s": 12.0, "log10_rate_once_there_per_s": -19.3, "log10_rate_at_1_bar_per_s": -19.8, "its_range_over_the_methods": [-24.4, -16.7], "free_energy_of_reaction_eV": 0.86}, "400 °C": {"log10_prefactor_per_s": 11.3, "log10_rate_once_there_per_s": -2.5, "log10_rate_at_1_bar_per_s": -5.8, "its_range_over_the_methods": [-7.9, -4.4], "free_energy_of_reaction_eV": 0.87}, "900 °C": {"log10_prefactor_per_s": 11.1, "log10_rate_once_there_per_s": 3.2, "log10_rate_at_1_bar_per_s": -0.8, "its_range_over_the_methods": [-2.1, -0.1], "free_energy_of_reaction_eV": 0.87}}}}], "run_times": ["r²SCAN+rVV10 relaxation of the film alone, in VASP, 5 runs (112 atoms): 262 to 528 s each on 16 vCPUs (AMD EPYC).", "a search for the reaction's paths with the learned potential PET-MAD and D3(BJ), 5 runs (115 atoms): 802 to 844 s each on 8 vCPUs (Intel Xeon).", "r²SCAN+rVV10 search for the saddle and its two sides, in VASP, with the learned potential PET-MAD choosing the steps, 5 runs (115 atoms): 1,846 to 3,298 s each on 16 vCPUs (AMD EPYC, Intel Xeon).", "r²SCAN+rVV10 relaxation of the products, in VASP, with the learned potential PET-MAD choosing the steps, 10 runs (113 atoms): 246 to 697 s each on 16 vCPUs (AMD EPYC, Intel Xeon).", "single points in r²SCAN+rVV10, then rev-vdW-DF2, then r²SCAN, then PBE0-D3(BJ), in VASP, 20 runs (2 to 115 atoms): 213 to 2,197 s each on 16 vCPUs (AMD EPYC, Intel Xeon).", "r²SCAN+rVV10 vibrations of the reacting atoms, by finite differences, in VASP, 20 runs (112 to 115 atoms): 546 to 2,440 s each on 16 vCPUs (AMD EPYC, Intel Xeon).", "r²SCAN+rVV10 single points with no spin, opposed spins and as a triplet, in VASP, 10 runs (113 to 115 atoms): 524 to 1,098 s each on 16 vCPUs (AMD EPYC, Intel Xeon).", "r²SCAN+rVV10 relaxation of the film once the gas is taken out, in VASP, with the learned potential PET-MAD choosing the steps, 5 runs (112 atoms): 215 to 611 s each on 16 vCPUs (Intel Xeon).", "r²SCAN+rVV10 relaxation and vibrations of the free gas, in VASP, 2 runs (2 to 3 atoms): 341 to 383 s each on 16 vCPUs (AMD EPYC, Intel Xeon)."]}